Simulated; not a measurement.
{"series": "on amorphous SiO₂ with 4.1 OH per nm²: WF₆ loses one F after another, the first as it arrives from the gas", "what_changes": "the number of ligands already lost", "about": "These values are gathered from the members' own records, and the series may have further members that aren't given here. A pair of members is compared in the methods that have both. The methods disagree on it if two put it in opposite orders, each by more than any stated margin, and it's otherwise too close to tell if one is within that margin. Signs are counted likewise. A percentage is null where the mean size is within the margin. Agreement between methods doesn't show that they're right.", "quantities": [{"quantity": "the barrier from the lowest earlier minimum on the surface to the saddle, in eV", "methods_and_checks": ["Plane-wave PAW DFT on slabs in the DFT code, with no zero-point terms. A learned potential proposed the structures, r²SCAN+rVV10 converged them, and any other method is a single point on those. This sort of step missed our check against measurements. Against 4 measured apparent activation energies, of silanes with silica's OH and of water with Al–CH₃, with zero-point terms added, r²SCAN+rVV10 was off by 0.27 eV on average (31% of their mean size), and too low in 2. On the same structures the error was 0.26 eV (30%) in HSE06-D3(BJ), 0.28 eV (33%) in rev-vdW-DF2, 0.48 eV (56%) in RPBE. Of 5 differences over 0.3 eV between those cases, r²SCAN+rVV10 had the right sign in 3, and was off by 0.45 eV (55%) on average. One reference was measured in supercritical CO₂, and one is our slope through two measured rates. No barrier of a metal precursor, or on a nitride, was checked. As a rough test of energies, one molecule's ligand exchanges in r²SCAN+rVV10 released this share of a whole cycle's measured heat, which includes the film's condensation: 72% for Al₂O₃. RPBE has no dispersion term, so can put a state that dispersion binds, as it does a large adsorbed molecule, far too high. The methods' agreement is therefore also counted without it."], "members": [{"member": "1", "note": "Its first exchange was kept to paired silanols, and so may be at another site than that exchange's own record has. It lies at whichever site of one amorphous patch its own search chose, so a difference from another member can be that of their sites.", "r²SCAN+rVV10": 0.9, "HSE06-D3(BJ)": 1.08, "rev-vdW-DF2": 1.01, "RPBE": 1.49, "ωB97M-V": 1.01}, {"member": "2", "note": "Its own record lists a doubt. Its step draws two distant sites together, and its energies may be far lower at a closer pair. Its first exchange was kept to paired silanols, and so may be at another site than that exchange's own record has. It lies at whichever site of one amorphous patch its own search chose, so a difference from another member can be that of their sites.", "r²SCAN+rVV10": 1.98, "HSE06-D3(BJ)": 2.14, "rev-vdW-DF2": 2.04, "RPBE": 2.46, "ωB97M-V": 1.97}], "agreement": {"margin": 0.03, "all methods but RPBE": {"on_each_member's_sign": {"agree": 2, "disagree": 0}, "on_each_pair's_order": {"agree": 1, "disagree": 0}}, "all methods": {"on_each_member's_sign": {"agree": 2, "disagree": 0}, "on_each_pair's_order": {"agree": 1, "disagree": 0}}, "HSE06-D3(BJ) against r²SCAN+rVV10": {"on_each_member's_sign": {"agree": 2, "disagree": 0}, "on_each_pair's_order": {"agree": 1, "disagree": 0}, "mean_difference": 0.17, "mean_absolute_difference_as_percent_of_the_mean_size": 11.8, "mean_absolute_difference_in_changes_between_members_as_percent_of_their_mean_size": 1.9}, "rev-vdW-DF2 against r²SCAN+rVV10": {"on_each_member's_sign": {"agree": 2, "disagree": 0}, "on_each_pair's_order": {"agree": 1, "disagree": 0}, "mean_difference": 0.085, "mean_absolute_difference_as_percent_of_the_mean_size": 5.9, "mean_absolute_difference_in_changes_between_members_as_percent_of_their_mean_size": 4.6}, "ωB97M-V against r²SCAN+rVV10": {"on_each_member's_sign": {"agree": 2, "disagree": 0}, "on_each_pair's_order": {"agree": 1, "disagree": 0}, "mean_difference": 0.05, "mean_absolute_difference_as_percent_of_the_mean_size": 4.2, "mean_absolute_difference_in_changes_between_members_as_percent_of_their_mean_size": 11.1}, "RPBE against r²SCAN+rVV10": {"on_each_member's_sign": {"agree": 2, "disagree": 0}, "on_each_pair's_order": {"agree": 1, "disagree": 0}, "mean_difference": 0.535, "mean_absolute_difference_as_percent_of_the_mean_size": 37.2, "mean_absolute_difference_in_changes_between_members_as_percent_of_their_mean_size": 10.2}}}, {"quantity": "the largest rise on the whole way from the reactants to the products, any desorption included, in eV", "methods_and_checks": ["Plane-wave PAW DFT on slabs in the DFT code, with no zero-point terms. A learned potential proposed the structures, r²SCAN+rVV10 converged them, and any other method is a single point on those. This sort of step missed our check against measurements. Against 4 measured apparent activation energies, of silanes with silica's OH and of water with Al–CH₃, with zero-point terms added, r²SCAN+rVV10 was off by 0.27 eV on average (31% of their mean size), and too low in 2. On the same structures the error was 0.26 eV (30%) in HSE06-D3(BJ), 0.28 eV (33%) in rev-vdW-DF2, 0.48 eV (56%) in RPBE. Of 5 differences over 0.3 eV between those cases, r²SCAN+rVV10 had the right sign in 3, and was off by 0.45 eV (55%) on average. One reference was measured in supercritical CO₂, and one is our slope through two measured rates. No barrier of a metal precursor, or on a nitride, was checked. As a rough test of energies, one molecule's ligand exchanges in r²SCAN+rVV10 released this share of a whole cycle's measured heat, which includes the film's condensation: 72% for Al₂O₃. RPBE has no dispersion term, so can put a state that dispersion binds, as it does a large adsorbed molecule, far too high. The methods' agreement is therefore also counted without it."], "members": [{"member": "1", "note": "Its first exchange was kept to paired silanols, and so may be at another site than that exchange's own record has. It lies at whichever site of one amorphous patch its own search chose, so a difference from another member can be that of their sites.", "r²SCAN+rVV10": 0.9, "HSE06-D3(BJ)": 1.08, "rev-vdW-DF2": 1.01, "RPBE": 1.49, "ωB97M-V": 1.01}, {"member": "2", "note": "Its own record lists a doubt. Its step draws two distant sites together, and its energies may be far lower at a closer pair. Its first exchange was kept to paired silanols, and so may be at another site than that exchange's own record has. It lies at whichever site of one amorphous patch its own search chose, so a difference from another member can be that of their sites.", "r²SCAN+rVV10": 1.98, "HSE06-D3(BJ)": 2.14, "rev-vdW-DF2": 2.04, "RPBE": 2.46, "ωB97M-V": 1.97}], "agreement": {"margin": 0.03, "all methods but RPBE": {"on_each_member's_sign": {"agree": 2, "disagree": 0}, "on_each_pair's_order": {"agree": 1, "disagree": 0}}, "all methods": {"on_each_member's_sign": {"agree": 2, "disagree": 0}, "on_each_pair's_order": {"agree": 1, "disagree": 0}}, "HSE06-D3(BJ) against r²SCAN+rVV10": {"on_each_member's_sign": {"agree": 2, "disagree": 0}, "on_each_pair's_order": {"agree": 1, "disagree": 0}, "mean_difference": 0.17, "mean_absolute_difference_as_percent_of_the_mean_size": 11.8, "mean_absolute_difference_in_changes_between_members_as_percent_of_their_mean_size": 1.9}, "rev-vdW-DF2 against r²SCAN+rVV10": {"on_each_member's_sign": {"agree": 2, "disagree": 0}, "on_each_pair's_order": {"agree": 1, "disagree": 0}, "mean_difference": 0.085, "mean_absolute_difference_as_percent_of_the_mean_size": 5.9, "mean_absolute_difference_in_changes_between_members_as_percent_of_their_mean_size": 4.6}, "ωB97M-V against r²SCAN+rVV10": {"on_each_member's_sign": {"agree": 2, "disagree": 0}, "on_each_pair's_order": {"agree": 1, "disagree": 0}, "mean_difference": 0.05, "mean_absolute_difference_as_percent_of_the_mean_size": 4.2, "mean_absolute_difference_in_changes_between_members_as_percent_of_their_mean_size": 11.1}, "RPBE against r²SCAN+rVV10": {"on_each_member's_sign": {"agree": 2, "disagree": 0}, "on_each_pair's_order": {"agree": 1, "disagree": 0}, "mean_difference": 0.535, "mean_absolute_difference_as_percent_of_the_mean_size": 37.2, "mean_absolute_difference_in_changes_between_members_as_percent_of_their_mean_size": 10.2}}}, {"quantity": "the reaction energy, in eV", "methods_and_checks": ["Plane-wave PAW DFT on slabs in the DFT code, with no zero-point terms. A learned potential proposed the structures, r²SCAN+rVV10 converged them, and any other method is a single point on those. This sort of step missed our check against measurements. Against 4 measured apparent activation energies, of silanes with silica's OH and of water with Al–CH₃, with zero-point terms added, r²SCAN+rVV10 was off by 0.27 eV on average (31% of their mean size), and too low in 2. On the same structures the error was 0.26 eV (30%) in HSE06-D3(BJ), 0.28 eV (33%) in rev-vdW-DF2, 0.48 eV (56%) in RPBE. Of 5 differences over 0.3 eV between those cases, r²SCAN+rVV10 had the right sign in 3, and was off by 0.45 eV (55%) on average. One reference was measured in supercritical CO₂, and one is our slope through two measured rates. No barrier of a metal precursor, or on a nitride, was checked. As a rough test of energies, one molecule's ligand exchanges in r²SCAN+rVV10 released this share of a whole cycle's measured heat, which includes the film's condensation: 72% for Al₂O₃. RPBE has no dispersion term, so can put a state that dispersion binds, as it does a large adsorbed molecule, far too high. The methods' agreement is therefore also counted without it."], "members": [{"member": "1", "note": "In RPBE another of its products lies lower. Its first exchange was kept to paired silanols, and so may be at another site than that exchange's own record has. It lies at whichever site of one amorphous patch its own search chose, so a difference from another member can be that of their sites.", "r²SCAN+rVV10": 0.72, "HSE06-D3(BJ)": 0.75, "rev-vdW-DF2": 0.7, "RPBE": 0.9, "ωB97M-V": 0.69}, {"member": "2", "note": "Its own record lists a doubt. Its step draws two distant sites together, and its energies may be far lower at a closer pair. Its first exchange was kept to paired silanols, and so may be at another site than that exchange's own record has. It lies at whichever site of one amorphous patch its own search chose, so a difference from another member can be that of their sites.", "r²SCAN+rVV10": 1.15, "HSE06-D3(BJ)": 1.09, "rev-vdW-DF2": 1.06, "RPBE": 1.02, "ωB97M-V": 1.08}], "agreement": {"margin": 0.03, "all methods but RPBE": {"on_each_member's_sign": {"agree": 2, "disagree": 0}, "on_each_pair's_order": {"agree": 1, "disagree": 0}}, "all methods": {"on_each_member's_sign": {"agree": 2, "disagree": 0}, "on_each_pair's_order": {"agree": 1, "disagree": 0}}, "HSE06-D3(BJ) against r²SCAN+rVV10": {"on_each_member's_sign": {"agree": 2, "disagree": 0}, "on_each_pair's_order": {"agree": 1, "disagree": 0}, "mean_difference": -0.015, "mean_absolute_difference_as_percent_of_the_mean_size": 4.8, "mean_absolute_difference_in_changes_between_members_as_percent_of_their_mean_size": 20.9}, "rev-vdW-DF2 against r²SCAN+rVV10": {"on_each_member's_sign": {"agree": 2, "disagree": 0}, "on_each_pair's_order": {"agree": 1, "disagree": 0}, "mean_difference": -0.055, "mean_absolute_difference_as_percent_of_the_mean_size": 5.9, "mean_absolute_difference_in_changes_between_members_as_percent_of_their_mean_size": 16.3}, "ωB97M-V against r²SCAN+rVV10": {"on_each_member's_sign": {"agree": 2, "disagree": 0}, "on_each_pair's_order": {"agree": 1, "disagree": 0}, "mean_difference": -0.05, "mean_absolute_difference_as_percent_of_the_mean_size": 5.3, "mean_absolute_difference_in_changes_between_members_as_percent_of_their_mean_size": 9.3}, "RPBE against r²SCAN+rVV10": {"on_each_member's_sign": {"agree": 2, "disagree": 0}, "on_each_pair's_order": {"agree": 1, "disagree": 0}, "mean_difference": 0.025, "mean_absolute_difference_as_percent_of_the_mean_size": 16.6, "mean_absolute_difference_in_changes_between_members_as_percent_of_their_mean_size": 72.1}}}]}